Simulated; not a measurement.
{"formula": "CsTaB2O6", "space_group": "Pmn2_1", "property": "point defect", "of": {"defect": "Ta vacancy"}, "method": {"name": "r²SCAN supercell at one k-point, searched from several starting structures in PBEsol, corrected for its size, and set against HSE06's band edges", "program": "VASP 6.6.1, with our DFT code for the band edges and the permittivity, and pydefect 0.10.1 for the correction"}, "notes": ["Charges from +3 to −5 were calculated, in a supercell of 80 atoms whose images lie 10.9 Å apart. There, at one mean-value k-point, away from Γ, VASP relaxed 75 defect structures with PBEsol, and then, with r²SCAN, the best at each charge that the defect held. A relaxation stops, often at its first step in the second functional, once it is predicted to gain under 4 meV more in the first or 8 meV in the second, and that gain is counted. One that runs out of steps may have up to 50 meV left. The size correction (after Kumagai and Oba) uses a static permittivity of 10 to 22 by axis.", "The band edges are HSE06's, by our DFT code, 4.9 eV apart. Aligned by the mean electrostatic potential, HSE06's valence-band top lies 0.74 eV below r²SCAN's, and its conduction-band bottom 0.24 eV above r²SCAN's, whose gap is 3.95 eV with the supercell's settings. These values leave out spin–orbit coupling, which narrows the ground state's gap by 0.05 eV. Unless it is said below, a deep level stays put while those edges move, so its depth changes by that edge's shift.", "Only the nearest neighbours are listed, so longer bonds may be left out.", "The remaining notes are on the crystal's structure and ground state.", "In a wide-gap oxide of Ti, V, Nb, Ta, Mo or W, the gap in r²SCAN is typically 0 to 15% below the measured edge of absorption, by our tests."], "caution": "Some of these results are doubtful; see the notes after them.", "values": {"stable_charges": null, "transition_levels": null, "formation_energy_with_fermi_level_at_valence_band_top_eV": null, "formation_energy_with_fermi_level_in_mid_gap_eV": null}, "structure": {"cell": {"a": 7.606, "b": 3.91, "c": 9.834}, "sites": [["Cs", "2a", 0, -0.0164, 0], ["Ta", "2a", 0, 0.5592, 0.3852], ["B", "4b", 0.1626, 0.4938, 0.6741], ["O", "2a", 0, 0.0382, 0.3827], ["O", "2a", 0, 0.4806, 0.7402], ["O", "4b", 0.1756, 0.5334, 0.5378], ["O", "4b", 0.1914, 0.5368, 0.2517]], "relaxed_in": "r²SCAN", "starting_structure": "a measured one from the Crystallography Open Database"}, "ground_state": {"method": "r²SCAN", "program": "our DFT code", "energy_above_hull_meV_per_atom": 0, "magnetic_order": "none"}, "notes_on_the_results": {"notes": ["The defect's levels aren't settled, since at a charge of +2 a run didn't finish or didn't settle, and at a charge of −2 the whole cell rearranged. Started from the same rearrangement, the perfect supercell gains nothing that matters in PBEsol, so the rearrangement is the defect's own, and reaches too far for this cell.", "The study goes on without counting those runs of the defect, so none of the numbers below is settled. As the Fermi level rises through the gap, the defect's charge goes from +3 to +2, then 0, then −1, then −3, then −5. (+3/+2) lies 0.83 eV above the valence-band top and 4.10 eV below the conduction-band bottom. (+2/0) lies 1.59 eV above the valence-band top and 3.34 eV below the conduction-band bottom. It takes more than one electron at once (negative U), and there the charge +1 lies 0.70 eV higher. (0/−1) lies 2.25 eV above the valence-band top and 2.68 eV below the conduction-band bottom. (−1/−3) lies 2.87 eV above the valence-band top and 2.06 eV below the conduction-band bottom. It takes more than one electron at once (negative U), and there the charge −2 lies 0.11 eV higher. (−3/−5) lies 2.96 eV above the valence-band top and 1.98 eV below the conduction-band bottom. It takes more than one electron at once, but there the charge −4 lies 0.08 eV higher, so near that a negative U isn't shown.", "At a charge of −5, one O atom nearby moves 2.4 Å away from the site, and then has 2 B at 1.33 to 1.52 Å, while 2 other O atoms move 1.9 to 2.0 Å away from the site. At a charge of −3, one O atom nearby moves 2.0 Å away from the site, and then has 2 B at 1.34 to 1.48 Å, while 2 other O atoms move 1.3 to 1.9 Å, and two O have formed a bond of 1.46 Å. At a charge of −1, one O atom nearby moves 1.9 Å away from the site, and then has 2 B at 1.34 to 1.50 Å, while 2 other O atoms move 1.6 to 1.9 Å, and 3 atoms have between them formed 2 O–O bonds of 1.45 Å. At a charge of 0, with one unpaired electron and 97% of the atoms' spin on two O, one O atom nearby moves 2.6 Å, into the empty site, and then has 1 B at 1.41 Å and 1 O at 1.46 Å, while 3 other O atoms move 1.9 to 2.3 Å, and 4 atoms have between them formed 2 O–O bonds of 1.34 to 1.46 Å. At a charge of +2, with one unpaired electron and 76% of the atoms' spin on three O, one O atom nearby moves 2.6 Å, into the empty site, and then has 1 B at 1.41 Å and 1 O at 1.47 Å, while 3 other O atoms move 1.9 to 2.2 Å, and 4 atoms have between them formed 2 O–O bonds of 1.23 to 1.47 Å.", "Formation energy, not settled: 6.80 eV with the Fermi level in mid-gap (3.00 eV at the valence-band top and −3.74 eV at the conduction-band bottom), under the conditions of growth that favour the defect most, with a chemical potential, counted from the element at 0 K, of −8.59 eV for Ta, in equilibrium with O₂ gas at 1000 K and 1 bar and solid Cs₂B₄O₇ (structure by analogy). Under the conditions that favour it least, it costs 7.55 eV more. Where the energy is below zero, the defect would form until it had moved the Fermi level.", "At a charge of 0 the defect can capture an electron from the conduction-band bottom, which frees 2.68 eV. Its luminescence isn't settled, since its levels aren't, so these numbers are only for information. The atoms then rearrange, by 13.8 amu^½ Å in mass-weighted distance, and give 2.42 eV to phonons, so the emission peaks at 0.26 eV. Of that relaxation, 0.45 eV is the correction for the cell's size, mostly for the ions' polarisation beyond it. The motion and its forces are only those within the cell. An atom moves by 1.5 Å or more, so that distance is too long if a like site lies nearer. By the forces that set off that motion, the phonons' mean energy is 56 meV, and so the Huang–Rhys factor is 43. That makes the band 0.86 eV wide at half its height in the cold, and 0.97 eV at 300 K. The two states' parabolas cross 0.01 eV up, which is the classical barrier to capture without light. Any error in HSE06's gap passes into these energies.", "At a charge of +3, +2, +1, 0, −1, −2, −3, −4 and −5 at least one starting structure didn't settle, or rearranged the whole cell, and is left out. At a charge of −3 or above, the vacancy's holes can bond the anions around it in many ways. So further starting structures brought those anions together, or moved one towards the empty site. The most promising new structures, if any, were also relaxed in r²SCAN, and count where it finds them clearly lower. A still lower one isn't ruled out. At a charge of −5 the correction for the cell's size is 3.7 eV. It takes the charge as a point, and hasn't been tested here at so high a charge, so what rests on that state is less sure than usual."], "on_the_method": {"known_error": "This sort of defect wasn't checked systematically, but donors' levels deeper than 0.1 eV were 0.4 eV from measured ones on average, and anion vacancies' 0.6 eV; formation energies were 0.5 eV off for Schottky and Frenkel pairs, nearly all in halides, and a like calculation of neutral oxygen vacancies was 0.8 eV off."}}, "run_times": {"this_property": ["Our DFT code, r²SCAN single point (20 atoms, 36 k-points): 14 s on 4 vCPUs (AMD EPYC).", "Our DFT code, HSE06 single point with band energies (20 atoms, 20 k-points, bands at 3 k-points): 68 s on 16 vCPUs (AMD EPYC).", "Our DFT code, r²SCAN single point with band energies (20 atoms, 72 k-points, bands at 4 k-points): 21 s on 4 vCPUs (AMD EPYC).", "Our DFT code, r²SCAN DFPT Γ-point phonons, permittivity and Born charges with their ground state (20 atoms, 36 k-points, further k-points of its own for the field's response): 64 s on 16 vCPUs (AMD EPYC).", "pydefect, finite-size charge corrections, 94 runs: 2 to 3 s each on 4 vCPUs, summing to 3.6 min.", "Its runs, timed or not, include those on the perfect crystal, and any on an element, but not those behind its hull of competing phases."]}}